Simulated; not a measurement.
{"formula": "RbTlPuSe3", "space_group": "P2_1/m", "property": "orbital make-up of the electronic states", "method": {"name": "r²SCAN+rVV10, with Löwdin's projections of the states", "program": "our DFT code", "known_error": "In our tests on 61 crystals, our DFT code and VASP agreed within 0.05 eV on a centre and 1 point on a share nine times in ten, but another choice of orbitals often changes a share by 10 to 60% of itself, and typically moves a centre by 0.1 eV, or by 0.3 for an early metal's d and 0.7 for a metal's p."}, "notes": ["Our DFT code projects the states on free atoms' orbitals, made orthogonal by Löwdin's method, and our own script averages over energy, so counts and shares are approximate.", "A shell's centre is the mean energy of the middle 80% of its filled states, over all its element's atoms, and its marks are the means around their 10% and 90% points. Its count includes its share of the bonds, so a formally empty shell has one too.", "Energies are from the valence-band top, and states are counted down to −12 eV, or −17 for Rb 4p, Tl 6s, Tl 6p, Pu 6d and Se 4p. A shell may have gaps between its marks, so its centre is a mean and needn't be a level. Weight in a distant band can pull a mark far out, and the centre too.", "In reality the 5f states of Pu are much changed by spin–orbit coupling and by correlation, which are left out, so their figures are only a rough guide.", "The shares of the highest filled and the lowest empty state are means over any states that are degenerate with them. Those within 0.3 eV can differ, since a flatter band nearby can outweigh that state.", "The rest of the states lies in shells that aren't named, such as most elements' outer s, or in no orbital, as between the atoms. Most metals' empty p shells aren't projected on, so their neighbours' counts and shares take in part of that weight.", "The d shell of Pu is wide enough to take in part of the neighbours' states, so its weight in the filled states can be too high.", "These states are calculated without spin–orbit coupling, which would split Rb 4p, Se 4p and Tl 6p.", "The remaining notes are on the crystal's structure and ground state.", "A partly filled 5f shell has several states in r²SCAN, and a calculation can end in one that is up to 0.1 eV per atom above the lowest, with another gap and another ranking of the magnetic orders.", "r²SCAN puts the filled 5f levels of plutonium too high and the empty ones too low, so the real gap may be much wider than r²SCAN's.", "r²SCAN+rVV10 can choose the wrong magnetic order, or give one to a crystal that really has none."], "caution": "The crystal's structure or ground state is in some doubt; see the notes after the results.", "values": {"filled_shells": {"Rb 4p": {"electrons_per_atom": 6.0, "centre_eV": -10.78, "lower_mark_eV": -11.1, "upper_mark_eV": -10.5}, "Tl 6s": {"electrons_per_atom": 1.8, "centre_eV": -4.0, "lower_mark_eV": -5.1, "upper_mark_eV": -0.4}, "Tl 6p": {"electrons_per_atom": 1.0, "centre_eV": null, "lower_mark_eV": null, "upper_mark_eV": -0.8}, "Pu 6d": {"electrons_per_atom": 2.3, "centre_eV": null, "lower_mark_eV": null, "upper_mark_eV": -1.0}, "Pu 5f": {"electrons_per_atom": 5.1, "centre_eV": -1.33, "lower_mark_eV": -2.1, "upper_mark_eV": -0.4}, "Se 4p": {"electrons_per_atom": 4.5, "centre_eV": -1.74, "lower_mark_eV": -3.3, "upper_mark_eV": -0.6}}, "shares_within_0.3_eV_of_the_valence_band_top_percent": {"Se 4p": 47, "Pu 5f": 31, "Tl 6s": 13, "Pu 6d": 4, "Tl 6p": 2, "the rest": 3}, "shares_within_0.3_eV_of_the_conduction_band_bottom_percent": {"Pu 5f": 82, "Se 4p": 13, "Pu 6d": 3, "Tl 6s": 1, "Tl 6p": 1, "the rest": 2}, "shares_of_the_highest_filled_state_percent": {"Pu 5f": 49, "Se 4p": 34, "Tl 6s": 11, "Pu 6d": 3, "Tl 6p": 2, "the rest": 2}, "shares_of_the_lowest_empty_state_percent": {"Pu 5f": 89, "Se 4p": 6, "Pu 6d": 2, "Tl 6p": 1, "the rest": 2}}, "structure": {"cell": {"a": 8.485, "b": 4.304, "c": 10.441, "beta": 95.08}, "sites": [["Rb", "2e", 0.0901, 0.25, 0.1802], ["Tl", "2e", 0.7542, 0.25, 0.5052], ["Pu", "2e", 0.4125, 0.25, 0.8315], ["Se", "2e", 0.1392, 0.25, 0.6763], ["Se", "2e", 0.4708, 0.25, 0.3072], ["Se", "2e", 0.6968, 0.25, 0.0105]], "relaxed_in": "r²SCAN+rVV10", "starting_structure": "a calculated one from the Alexandria database"}, "ground_state": {"method": "r²SCAN+rVV10", "program": "our DFT code", "energy_above_hull_meV_per_atom": 31, "magnetic_order": "antiferromagnetic"}, "notes_on_the_results": {"notes": ["Part of Tl 6p lies far down, among the s bands, which pull its lower mark down to −11.8 eV, and can pull its centre too, which comes out at −3.13 eV, so neither is given as a value.", "Part of Pu 6d lies far down, among the s bands, which pull its lower mark down to −12.1 eV, and can pull its centre too, which comes out at −3.93 eV, so neither is given as a value.", "The highest energy at which Rb 4p holds most of the states is −10.54 eV, and the next band begins 0.05 eV above that.", "The remaining notes are on the crystal's structure and ground state.", "The ground state's moments on plutonium are the spins alone, without the orbital moments that spin–orbit coupling brings. The real moments on plutonium, and their order, may be quite different, or they may vanish.", "The ground state's band edges weren't searched for again with spin–orbit coupling, so its gap with that may be too wide."]}, "run_times": {"this_property": ["Our DFT code, r²SCAN+rVV10 single point with density of states (24 atoms, 63 k-points, 260-point k-mesh for the density of states, spin-polarised): 5.0 min on 16 vCPUs (Intel Xeon)."]}}